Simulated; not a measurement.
{"fragment": "SiH3", "formula": "SiH3", "covered_by": "PF3*, 2 in the cell, or 1.8 a nm²", "face": "CoSi₂(111)", "about": "Part of a network of reactions for the thermal atomic layer deposition of CoSi2 on itself. The slab was cut from the crystal at rev-vdW-DF2's lattice (a = 5.349 Å), and is 10.7 Å thick, with its lowest 50% of atoms held and Si outermost. In rev-vdW-DF2 it had the lowest surface energy of 18 endings of 9 low-index faces that aren't polar, each in its smallest cell, at chemical potentials midway between those of the film's equilibria with its two neighbouring solids. In rev-vdW-DF2's tests of this slab with Cl, CO and an adatom, a finer k-mesh than the energies' moved an energy of adsorption by up to 0.02 eV (1.6%), a wider cell (where the site was the same) by 0.01 eV (1.2%), and more held layers by 0.09 eV (7.5%), where the percentages are of those energies' mean size.", "method": "Plane-wave PAW DFT in our DFT code. rev-vdW-DF2 made the structures and vibrations, from starts that learned potentials proposed, and r²SCAN+rVV10, optB88-vdW and RPBE are single points on those structures. optB88-vdW is close kin to rev-vdW-DF2, so their agreement shows little. RPBE has no dispersion, so it binds large fragments too weakly, to the slab and to each other. A star marks what is adsorbed. Energies are electronic, with no zero-point energy unless they say so. PET-MAD ran with D3 dispersion. The slab is Co36Si72, with its lowest 54 atoms held, in a cell of 1.12 nm² by 27.5 Å, with a dipole correction. Its k-mesh is 2×2 shifted for structures and 3×3 shifted for energies, which are extrapolated from a Gaussian smearing of 0.2 eV. Each energy had a search for lower electronic states. rev-vdW-DF2's also tested for a magnet, and the other methods have spin only where it found one. In a bond or a structure the slab's atoms are marked (s) and the layer's (l), and z is from the slab's highest atom under the layer alone. Atoms count as bonded within 1.22 times the sum of their covalent radii plus 0.1 Å, and hollows of different stacking aren't told apart. Wavenumbers are with the slab held still, so by the reduced mass the stretch of a bond to one of its atoms is too low, by up to about half where that atom is much the lighter. The layer is held still too, so the stretch of a heavy atom's bond to one of its light atoms can be several times too low. The layer's copies are spectators, and whatever the equation names is added to them. Every structure has that same count, which stay whole on the slab but are arranged anew, and its energy is taken against the layer alone, as its own search arranged it, which needn't be the lowest way. What is added can squeeze the spectators into the rest of a small cell, which can cost more than on a wide face at this coverage. Only a metal atom that is added, bare or in a complex, may bond to spectators, and not if one of its ligands is their like. Any other bond to one counts as another species, and so as another step. Whether such a layer would form, or last at a process's temperature, isn't tested here.", "the_layer_alone_in_rev-vdW-DF2": {"copies_by_their_bonds": {"P to 1 Co": 2}}, "known_errors": ["Against 9 binding energies of H, O and small molecules on Ru, Rh and Ir, derived from measurements, the mean absolute error was 0.33 eV (29% of the mean size) in rev-vdW-DF2, 0.49 (43%) in r²SCAN+rVV10, 0.33 (29%) in optB88-vdW and 0.29 (25%) in RPBE. In rev-vdW-DF2, all of them were too strong. RPBE's error is mostly that of NH₃ and two alkanes, which it binds too weakly or not at all. In rev-vdW-DF2, 7 differences between them of over 0.2 eV (0.61 on average) were 25% off, and 100% had the right sign. So rev-vdW-DF2 missed our pass mark (0.2 eV and 25%, with differences under 50% off and 85% right in sign). Trends between faces are barely tested. No measured case had a halogen, a precursor or a large ligand, or was on Mo or a compound.", "That check is of clean faces. Among spectators only two values were checked, water's binding among O on Ru and CO's barrier to burning among O on Rh (with 0.44 of a layer, against the measured 0.5), and the mean absolute error was 0.18 eV (20% of the mean size) in rev-vdW-DF2, 0.33 (37%) in r²SCAN+rVV10, 0.18 (21%) in optB88-vdW and 0.27 (30%) in RPBE. These are too few for a pass.", "A lower arrangement may exist. A fragment that is no step's reactant has seldom had such a start.", "Of 161 random states and tops on covered faces, a search twice as long from another seed found one lower by over 0.1 eV for 29 (18%), by 1.12 eV at most, and only a higher one for 25. It found one for 1 of the 2 that had none.", "In 14 random cases with no spin in the narrower cells, VASP's r²SCAN+rVV10 gave the saddles' heights over their two ends within 0.008 eV of this program's on average (1.0% of their mean size), and 0.04 eV at worst."], "search": "The learned potential PET-MAD relaxed 56 starts, and then 32 changes to the lowest. Another learned potential relaxed the lowest again. DFT relaxed 5 of the proposed structures.", "reaction": "SiH4(g) → SiH3* + 0.5 H2(g)", "its_energy_eV": {"covered": {"rev-vdW-DF2": -0.83, "r²SCAN+rVV10": -1.0, "optB88-vdW": -0.75, "RPBE": -0.38, "range": "0.62 eV, 84% of their mean size (0.25 eV without RPBE)", "signs": "agree"}, "clean": {"rev-vdW-DF2": -0.88, "r²SCAN+rVV10": -1.02, "optB88-vdW": -0.81, "RPBE": -0.46}}, "rise_from_the_clean_face_eV": {"rev-vdW-DF2": 0.05, "r²SCAN+rVV10": 0.01, "optB88-vdW": 0.06, "RPBE": 0.08, "range": "0.07 eV, of values near zero (0.05 eV without RPBE)", "signs": "too near zero to tell"}, "in_rev-vdW-DF2": {"bonded": "Si to 1 Co and 3 Si", "bonded_on_the_clean_face": "Si to 1 Co and 3 Si", "bonds_to_the_slab_Å": {"Si1–Co(s)": [2.38], "Si1–Si(s)": [2.9, 2.9, 2.9]}, "own_bonds_Å": {"Si1–H2": 1.5, "Si1–H3": 1.5, "Si1–H4": 1.51}, "bader_charge_e": 0.05, "bader_charges_e": {"Si1": 1.96, "H2": -0.64, "H3": -0.64, "H4": -0.64}, "work_function_eV": {"the_layer_alone": 5.28, "with_it": 5.29}, "wavenumbers_cm-1": "92 93 192 249 502 504 856 893 894 2069 2070 2071", "to_the_nearest_spectators_Å": ["H3–P(l) 5.20", "Si1–F(l) 5.23"], "structure_Å": "Si1 0.00 0.00 1.83; H2 -1.20 0.70 2.41; H3 0.00 -1.39 2.41; H4 1.21 0.69 2.41; Co(s) 0.00 0.00 -0.55; Si(s) 1.92 -1.11 -0.04; Si(s) 0.00 2.22 -0.04; Si(s) -1.93 -1.11 -0.04; P(l) 0.00 -6.55 1.79; F(l) 4.48 -2.59 2.58"}, "run_times": ["a search for a fragment's layers with the learned potential PET-MAD (144 atoms): 6,274 s on 16 vCPUs (AMD EPYC).", "anneals by molecular dynamics, and relaxations with a learned potential, and not DFT (116 atoms): 152 s on one shared H100.", "relaxations with a learned potential, and not DFT, 2 runs (116 to 120 atoms): 1 s each on one shared H100.", "rev-vdW-DF2 relaxation of a slab in our DFT code, 8 runs (116 to 120 atoms): 50 to 144 s each on 16 vCPUs (AMD EPYC).", "rev-vdW-DF2 single point on a slab in our DFT code, with a search for lower electronic states, 3 runs (116 to 120 atoms): 21 to 564 s each on 16 vCPUs (AMD EPYC).", "a search for a fragment's poses with the learned potential PET-MAD (112 atoms): 201 s on 16 vCPUs (AMD EPYC).", "a search for a fragment's poses among spectators with the learned potential PET-MAD (120 atoms): 338 s on 16 vCPUs (AMD EPYC).", "r²SCAN+rVV10 single point on a slab in our DFT code, with a search for lower electronic states, 2 runs (116 to 120 atoms): 201 to 209 s each on 16 vCPUs (AMD EPYC).", "optB88-vdW single point on a slab in our DFT code, with a search for lower electronic states, 2 runs (116 to 120 atoms): 46 to 100 s each on 16 vCPUs (AMD EPYC).", "RPBE single point on a slab in our DFT code, with a search for lower electronic states, 2 runs (116 to 120 atoms): 58 to 90 s each on 16 vCPUs (AMD EPYC, Intel Xeon).", "rev-vdW-DF2 force constants of an adsorbate by finite differences in our DFT code (120 atoms): 322 s on 16 vCPUs (AMD EPYC)."]}